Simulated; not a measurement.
{"formula": "CdInSbTe", "space_group": "R3m", "property": "point defect", "of": {"defect": "In vacancy"}, "method": {"name": "HSE06 supercell at one k-point, with the atoms held where r²SCAN+rVV10 left them after a search in PBEsol, and corrected for its size", "program": "VASP 6.6.1, with our DFT code for the band gap and the permittivities, and pydefect 0.10.1 for the correction", "known_error": "This sort of defect wasn't checked systematically, but donors' levels deeper than 0.1 eV were 0.3 eV from measured ones on average, and anion vacancies' 0.5 eV."}, "notes": ["The remaining notes are on the crystal's structure and ground state.", "The ground state's two gaps alone don't show whether spin–orbit coupling has inverted the bands.", "Without spin–orbit coupling, a narrow gap in r²SCAN+rVV10 of a compound of Sb, Te, Hg or Tl can be too wide as well as too narrow.", "With spin–orbit coupling a gap in r²SCAN+rVV10 is usually too narrow, unless the bands are inverted, so it needn't be nearer the real one than the gap without."], "caution": "Some of these results are doubtful; see the notes after them.", "structure": {"cell": {"a": 4.605, "c": 22.666}, "sites": [["Cd", "3a", 0, 0, 0], ["In", "3a", 0, 0, 0.4961], ["Sb", "3a", 0, 0, 0.123], ["Te", "3a", 0, 0, 0.6217]], "relaxed_in": "r²SCAN+rVV10", "starting_structure": "a calculated one, made by putting other elements into a structure from the Materials Project or the Crystallography Open Database and relaxing it with the learned potential PET-OMat"}, "values": {"host_band_gap_eV": 0.81, "stable_charges": null, "transition_levels": [{"charges": "+1/-2", "above_valence_band_eV": null, "below_conduction_band_eV": null}, {"charges": "-2/-3", "above_valence_band_eV": null, "below_conduction_band_eV": null}]}, "ground_state": {"method": "r²SCAN+rVV10", "program": "our DFT code", "energy_above_hull_meV_per_atom": 17, "magnetic_order": "none"}, "notes_on_the_results": {"notes": ["Charges from +1 to −3 were calculated, in a supercell of 48 atoms whose images lie 12.2 Å apart. There, at one mean-value k-point, away from Γ, VASP relaxed 26 defect structures with PBEsol, and then, with r²SCAN+rVV10, the best at each charge that the defect held. A relaxation stops, often at its first step in the second functional, once it is predicted to gain under 4 meV more in the first or 8 meV in the second, and that gain is counted. One that runs out of steps may have up to 50 meV left. The size correction (after Kumagai and Oba) uses a static permittivity of 13.3 to 13.8 by axis. Across a direct gap of only 0.54 eV that permittivity may be too large, and so the correction too small.", "VASP then ran HSE06 on five of the defect's structures and on the perfect cell, with the atoms held. Those are the states that were stable in r²SCAN or might become so, and the hybrid hasn't tested any other charge. The valence-band top is the perfect cell's highest level, moved by r²SCAN's step from its k-point to the true top, and the gap of 0.8 eV is HSE06's by our DFT code. These values leave out spin–orbit coupling, which narrows the ground state's gap by 0.23 eV.", "The study in r²SCAN has these doubts. The closed shell at a charge of −1 came out unstable beside a stable open one, from whose structure it wasn't started. So a lower form or spin of it may have been missed, and its energy and levels aren't settled. That charge may be the lowest in mid-gap, so the energy there isn't settled. With the Fermi level at the conduction-band bottom, Cd on In's site and a distant vacancy of Cd together cost 0.7 eV less, so there this vacancy may turn into such a pair. The hybrid ran only on its structures, so a level beside a charge of −1 isn't settled here either.", "A carrier is widely spread in the hybrid. In so small a cell its exchange with itself and the size correction then make its level too deep, so that isn't settled. In our tests such acceptors came out 0.15 to 0.35 eV deeper than measured.", "As the Fermi level rises through the gap, the defect's charge seems to go from +1 to −2, then −3. (+1/−2) isn't settled, and came out 0.62 eV above the valence-band top and 0.20 eV below the conduction-band bottom. It takes more than one electron at once (negative U), and there the charge 0 lies 0.19 eV higher by a hydrogen-like estimate and −1 lies 0.20 eV higher. (−2/−3) isn't settled, and came out 0.81 eV above the valence-band top and 0.00 eV below the conduction-band bottom.", "Counting from the valence-band top, the study from r²SCAN+rVV10's energies, in the same gap, has (+1/−2) at 0.51 eV; (−2/−3) at 0.65 eV. Not all of that study's levels are settled.", "At a charge of −3, its 3 nearest Sb (at first 2.81 Å away) move about 0.5 Å inwards, and its nearest Te (at first 2.85 Å away) moves about 0.2 Å inwards. At a charge of −2, with one unpaired electron and 40% of the atoms' spin on one Sb, its 3 nearest Sb (at first 2.81 Å away) move by 0.3 to 0.6 Å inwards, and its nearest Te (at first 2.85 Å away) moves about 0.2 Å inwards. At a charge of +1, one Sb atom nearby moves 2.5 Å, into the empty site, and then has 1 Te at 2.87 Å and 2 Sb at 2.89 Å.", "At a charge of −2 a carrier has a wide orbital, which in so small a cell gains up to 0.08 eV too much by exchange with itself, so it may be bound that much less.", "At a charge of −1 or above, the vacancy's holes can bond the anions around it in many ways. So further starting structures brought those anions together, or moved one towards the empty site. The most promising new structures, if any, were also relaxed in r²SCAN+rVV10, and count where it finds them clearly lower. A still lower one isn't ruled out. That near the conduction-band bottom, and at so high a charge, (+1/−2) and (−2/−3) may not lie in the gap at all, given the error of the correction for the cell's size.", "At a charge of +1 it has in effect become Sb on In's site beside a vacancy of Sb. No barrier to that change was calculated, so a plain vacancy may persist, with other levels. Only the nearest neighbours are listed, so longer bonds may be left out."]}, "run_times": {"this_property": ["Our DFT code, r²SCAN single point, 2 runs (4 atoms): 4 s (64 k-points) and 8 s (256 k-points) on 4 vCPUs (Intel Xeon 6975P-C).", "Our DFT code, r²SCAN single point with band energies, 3 runs (4 atoms, 196 k-points): from 5 s (bands at 3 k-points) to 24 s (bands at 98 k-points) on 4 vCPUs, summing to 34 s.", "Our DFT code, HSE06 single point (4 atoms, 108 k-points): 27 s on 16 vCPUs (AMD EPYC).", "Our DFT code, r²SCAN DFPT Γ-point phonons, permittivity and Born charges with their ground state (4 atoms, 256 k-points, further k-points of its own for the field's response): 2.1 min on 4 vCPUs (Intel Xeon 6975P-C).", "pydefect, finite-size charge corrections, 34 runs: 2 to 4 s each on 4 vCPUs (AMD EPYC), summing to 85 s.", "Its runs, timed or not, include those on the perfect crystal, and the semilocal search for the defect's structures."]}}